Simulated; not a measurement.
{"reaction": "TaO(NEt2)3 → TaO(NEt2)2 + NEt2", "what": "Loss of NEt2 from tris(diethylamido)oxotantalum as a radical, in the gas", "ligands": {"NEt2": "diethylamido"}, "about": "Each species is calculated as one uncharged molecule in vacuum, in its lowest form found, whatever its form in a real solid, liquid or vapour. Molecules are chosen to fill series, and some have never been made.", "series": ["Loss of NEt2 from MO(NEt2)3 as a radical, in the gas", "Loss of X from Ta(O)X3 as a radical, in the gas", "Loss of NEt2 from Ta(NEt2)3Z (Z doubly bound) as a radical, in the gas"], "method": {"program": "The DFT code, in Gaussian basis sets, with all electrons and scalar relativity (X2C).", "structures": "Shapes, conformers and spins were searched with the learned potential OrbMol-v2. The lowest few of each spin were then relaxed in PBE0-D3(BJ), which also gave the harmonic vibrations. That used x2c-TZVPPall on C and H, and the energies' basis on other atoms.", "energies": "Single points on those structures, each with a search for lower electronic states, in x2c-TZVPPall (quadruple zeta from K on) with added diffuse functions, and with no counterpoise correction. Open shells are unrestricted, and so is a singlet where that lowers it. Each species has the spin that is lowest in ωB97M-V, which is the main method. ωB97M(2) is a double hybrid. Its second-order term can fail badly for a partly filled d shell, above all in the first row.", "thermal_terms": "An ideal gas at 1 bar, of rigid rotors with PBE0-D3(BJ)'s unscaled harmonic vibrations. The entropy of modes under about 100 cm⁻¹ is damped by Grimme's formula. Only one conformer counts, so entropies and free energies of floppy molecules are rough. All the methods share these terms, and the spin–orbit shift.", "charges_and_bond_orders": "Intrinsic charges and spin populations come from the DFT code's own form of intrinsic atomic orbitals, and bond orders are Wiberg–Mayer indices in similar orbitals.", "spin_orbit_coupling": "Its shift is that of self-consistent two-component PBE0, in a triple-zeta basis with spin–orbit core potentials on heavy atoms. A light degenerate radical has its first-order lowering instead, and a free F, Cl or Br atom has its hydride's shift plus that lowering (an atom's from the DFT code's built-in PBE atom)."}, "check_against_measurements": "This reaction counts as unchecked, as the check had too few cases like it. On 30 measured transition metals' bond enthalpies (nearly all to F, Cl or methyl, and none of them to Zr or Hf), ωB97M-V is off by a mean of 18 kJ/mol (4.8%), and passes the marks that were set beforehand.", "check_of_the_search": "Of 139 random reactions that were searched again, with 2.5 times the effort and other random starts, 0 of 263 species and 2 of 32 saddles came out over 4 kJ/mol lower. The largest fall in a barrier was 41 kJ/mol (13%). The reaction enthalpies moved by a mean of 0.1 kJ/mol (0.04%). That leaves out 1 whose repeat hadn't ended.", "products_less_reactants": {"enthalpy_at_298_K_kJ_per_mol": {"ωB97M-V": 382.3, "PBE0-D3(BJ)": 370.0, "r²SCAN-D4": 355.6, "ωB97M(2)": 390.9}, "agreement": "The 4 values agree on its sign. They span 35 kJ/mol, or 9% of ωB97M-V's.", "its_parts_kJ_per_mol": {"ωB97M-V electronic energy": 393.7, "spin–orbit shift": 0.0, "PBE0-D3(BJ) zero-point energy": -13.0, "heating to 298 K": 1.6}, "PBE0-D3(BJ)_entropy_at_298_K_J_per_mol_K": 217, "ωB97M-V_Gibbs_energy_at_1_bar_kJ_per_mol": {"298 K": 318, "500 K": 273, "700 K": 228}, "D3(BJ)_dispersion's_part_of_PBE0's_value_kJ_per_mol": 34.7}, "the_broken_bond_in_PBE0-D3(BJ)": {"ligand": "NEt2", "distances_Å": {"Ta–N": 1.994}, "bond_order": 0.95, "relaxed_force_constant_N_per_m": 332, "ligand's_intrinsic_charge_e": -0.3, "ligand's_Bader_charge_e": -0.53, "electronic_energy_to_part_the_unrelaxed_fragments_kJ_per_mol": 416, "their_relaxation_afterwards_kJ_per_mol": {"the rest": -24, "the ligand": -11}}, "ceilings_on_the_rate": {"method": "A rough ceiling, as no path was searched: the equilibrium constant, times the rate at which the two products would rejoin if every collision of hard spheres 5 Å across did so, and at most kT/h. A barrier to rejoining, a change of spin or the need to line up makes the real rate lower, perhaps by powers of ten. It's the forward rate alone, in the high-pressure limit, so a small molecule at a reactor's pressure can be far slower, and a surface far faster. The rates aren't checked against measurements, and an error of 10 kJ/mol changes one 8-fold at 300 °C. The methods share their entropies, whose error can be tenfold too, and isn't in the spread.", "200 °C": {"log10_of_the_rate_per_s": {"ωB97M-V": -21.1, "PBE0-D3(BJ)": -19.7, "r²SCAN-D4": -18.1, "ωB97M(2)": -22.0}, "spread_across_methods_in_powers_of_ten": 3.9, "in_ωB97M-V": {"set_by": "the products' parting", "ΔH_kJ_per_mol": 381, "log10_of_the_prefactor_of_exp(−ΔH/RT)_per_s": 21.0}}, "300 °C": {"log10_of_the_rate_per_s": {"ωB97M-V": -13.7, "PBE0-D3(BJ)": -12.6, "r²SCAN-D4": -11.3, "ωB97M(2)": -14.5}, "spread_across_methods_in_powers_of_ten": 3.2, "in_ωB97M-V": {"set_by": "the products' parting", "ΔH_kJ_per_mol": 380, "log10_of_the_prefactor_of_exp(−ΔH/RT)_per_s": 20.9}}, "400 °C": {"log10_of_the_rate_per_s": {"ωB97M-V": -8.5, "PBE0-D3(BJ)": -7.6, "r²SCAN-D4": -6.5, "ωB97M(2)": -9.2}, "spread_across_methods_in_powers_of_ten": 2.7, "in_ωB97M-V": {"set_by": "the products' parting", "ΔH_kJ_per_mol": 378, "log10_of_the_prefactor_of_exp(−ΔH/RT)_per_s": 20.8}}}, "species": [{"species": "TaO(NEt2)3", "name": "tris(diethylamido)oxotantalum", "formula": "C12H30N3OTa", "spin": "singlet", "starts_relaxed": {"by the learned potential": 64, "by DFT, until clearly higher": 2}, "in_PBE0-D3(BJ)": {"bonds_to_the_centre": [{"ligand": "O", "count": 1, "distances_Å": {"Ta–O": 1.725}, "bond_order": 1.91, "relaxed_force_constant_N_per_m": 794, "ligand's_intrinsic_charge_e": -0.65}, {"ligand": "NEt2", "count": 2, "distances_Å": {"Ta–N": 1.983}, "bond_order": 0.98, "relaxed_force_constant_N_per_m": 352, "ligand's_intrinsic_charge_e": -0.28}, {"ligand": "NEt2", "count": 1, "distances_Å": {"Ta–N": 1.994}, "bond_order": 0.95, "relaxed_force_constant_N_per_m": 332, "ligand's_intrinsic_charge_e": -0.3}], "angles_degrees": {"N–Ta–N": [108, 109, 110], "N–Ta–O": [107, 111]}, "centre's_charge_e": {"intrinsic": 1.52, "Bader": 2.63}, "dipole_moment_D": 3.52, "highest_filled_level_eV": -5.85, "orbital_gap_eV": 5.55, "zero_point_energy_kJ_per_mol": 1101.6, "entropy_at_298_K_J_per_mol_K": 689, "strongest_harmonic_infrared_bands_[cm⁻¹,km/mol]": [[979, 129], [1226, 141], [2981, 277], [3048, 156], [3123, 205]], "atoms_Å": "Ta 0.000 0.000 0.000; O 0.719 0.814 -1.341; C 2.136 -1.221 2.936; C 1.214 -1.929 1.955; N 1.278 -1.389 0.608; C 2.420 -1.854 -0.166; C 2.201 -3.223 -0.790; H 2.067 -1.671 3.929; H 3.178 -1.278 2.615; H 1.861 -0.168 3.011; H 0.187 -1.857 2.331; H 1.439 -3.003 1.935; H 2.623 -1.126 -0.953; H 3.313 -1.879 0.471; H 1.960 -3.976 -0.036; H 3.098 -3.554 -1.316; H 1.378 -3.186 -1.506; C -2.024 -3.327 -0.479; C -2.173 -1.995 0.237; N -1.727 -0.845 -0.529; C -2.578 -0.567 -1.673; C -2.422 0.838 -2.215; H -2.355 -4.146 0.163; H -0.979 -3.498 -0.745; H -2.620 -3.358 -1.392; H -3.223 -1.847 0.532; H -1.605 -2.048 1.174; H -2.397 -1.286 -2.482; H -3.622 -0.718 -1.360; H -2.645 1.579 -1.443; H -1.407 1.017 -2.570; H -3.111 0.997 -3.046; C 1.475 2.885 1.047; C 0.173 2.590 1.760; N -0.334 1.252 1.512; C -1.350 0.844 2.467; C -2.689 1.544 2.296; H 1.818 3.890 1.299; H 1.361 2.821 -0.036; H 2.250 2.175 1.345; H 0.323 2.697 2.844; H -0.571 3.348 1.480; H -1.515 -0.237 2.383; H -0.971 1.006 3.486; H -3.411 1.179 3.030; H -3.086 1.352 1.297; H -2.595 2.623 2.427"}}, {"species": "TaO(NEt2)2", "name": "bis(diethylamido)oxotantalum", "formula": "C8H20N2OTa", "spin": "doublet", "⟨S²⟩_in_ωB97M-V": 0.754, "starts_relaxed": {"by the learned potential": 48, "by DFT, until clearly higher": 2}, "in_PBE0-D3(BJ)": {"bonds_to_the_centre": [{"ligand": "O", "count": 1, "distances_Å": {"Ta–O": 1.721}, "bond_order": 1.95, "relaxed_force_constant_N_per_m": 816, "ligand's_intrinsic_charge_e": -0.65}, {"ligand": "NEt2", "count": 2, "distances_Å": {"Ta–N": 1.977}, "bond_order": 1.04, "relaxed_force_constant_N_per_m": 356, "ligand's_intrinsic_charge_e": -0.27}], "angles_degrees": {"N–Ta–N": [128], "N–Ta–O": [113, 118]}, "centre's_charge_e": {"intrinsic": 1.19, "Bader": 2.1}, "centre's_intrinsic_spin_population": 1.1, "dipole_moment_D": 4.47, "highest_filled_level_eV": -5.22, "orbital_gap_eV": 3.62, "zero_point_energy_kJ_per_mol": 736.1, "entropy_at_298_K_J_per_mol_K": 568, "strongest_harmonic_infrared_bands_[cm⁻¹,km/mol]": [[984, 163], [2990, 99], [3022, 139], [3125, 107], [3134, 96]], "atoms_Å": "Ta 0.000 0.000 0.000; O 1.627 -0.422 0.369; C -3.396 -1.862 -0.722; C -2.296 -1.252 -1.576; N -0.967 -1.403 -1.002; C -0.365 -2.709 -1.267; C 0.208 -2.832 -2.669; H -4.368 -1.755 -1.208; H -3.440 -1.374 0.254; H -3.222 -2.926 -0.552; H -2.316 -1.694 -2.578; H -2.505 -0.188 -1.729; H -1.109 -3.495 -1.095; H 0.432 -2.877 -0.540; H 1.009 -2.105 -2.813; H -0.550 -2.661 -3.436; H 0.619 -3.831 -2.826; C 1.558 2.754 1.211; C 0.121 3.032 0.833; N -0.586 1.860 0.355; C -1.998 2.105 0.100; C -2.287 2.948 -1.132; H 1.623 2.001 1.998; H 2.131 2.384 0.359; H 2.031 3.669 1.570; H 0.097 3.819 0.069; H -0.418 3.433 1.703; H -2.447 2.570 0.987; H -2.513 1.139 -0.003; H -1.871 2.478 -2.026; H -3.364 3.063 -1.272; H -1.856 3.945 -1.045"}}, {"species": "NEt2", "name": "diethylaminyl radical", "formula": "C4H10N", "smiles": "CC[N]CC", "spin": "doublet", "⟨S²⟩_in_ωB97M-V": 0.754}], "run_times": ["search over shapes, conformers and spins, with the learned potential OrbMol-v2, 3 runs (15 to 47 atoms): 29 to 1,232 s each on 4 vCPUs (AMD EPYC).", "PBE0-D3(BJ) relaxations and vibrations, in the DFT code (47 atoms): 1,038 s on 32 vCPUs (AMD EPYC).", "single points in four functionals, with PBE0's charges and bond orders, in the DFT code (47 atoms): 238 s on 32 vCPUs (AMD EPYC).", "PBE0-D3(BJ) relaxations and vibrations, in the DFT code (32 atoms): 915 s on 16 vCPUs (AMD EPYC).", "single points in four functionals, with PBE0's charges and bond orders, in the DFT code (32 atoms): 260 s on 16 vCPUs (AMD EPYC).", "PBE0-D3(BJ) relaxations and vibrations, in the DFT code (15 atoms): 48 s on 4 vCPUs (AMD EPYC).", "single points in four functionals, with PBE0's charges and bond orders, in the DFT code (15 atoms): 64 s on 4 vCPUs (AMD EPYC).", "PBE0 single points without and with spin–orbit coupling, in the DFT code, 2 runs (32 to 47 atoms): 53 to 174 s each on 16 vCPUs (AMD EPYC).", "PBE0 single points without and with spin–orbit coupling, in the DFT code (15 atoms): 57 s on 4 vCPUs (AMD EPYC).", "PBE0-D3(BJ) single points of the two unrelaxed fragments, in the DFT code (32 atoms): 30 s on 16 vCPUs (Intel Xeon)."]}